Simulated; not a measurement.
{"formula": "Sr2ZrVO6", "space_group": "P2_1/c", "property": "band gap", "method": {"name": "HSE06, without phonons or spin–orbit coupling", "program": "dft", "known_error": "In our tests on seven magnetic oxides of Ti or V, HSE06's gap was 0.9 to 2.2 eV wider than the measured one."}, "notes": ["The least direct gap is taken within one spin.", "HSE06's band edges were sought on its k-mesh, at points where the ground state's bands lie at or near their edges, and where its own levels pointed to a narrower gap. So a place that symmetry doesn't fix is usually taken from those bands, and is only rough.", "HSE06 can hold up moments and open a false gap in a compound that is really a metal, as many with one d electron or a mixed valence are.", "Coordinates of k are in the reciprocal axes of the conventional cell.", "The remaining notes are on the crystal's structure and ground state.", "r²SCAN+U can choose the wrong magnetic order, or give one to a crystal that really has none.", "A U can give moments to a compound with one d electron that really has none, as it does the metal SrVO₃, and VO₂, whose ions really pair."], "values": {"band_gap_eV": 2.28, "gap_type": "indirect, but nearly direct", "valence_top_at": "near k = (0.03, 0, 0.4)", "conduction_bottom_at": "Γ", "least_direct_gap_eV": 2.3, "least_direct_gap_at": "near k = (0.03, 0, 0.4)", "sizes_of_the_largest_moments_within_atomic_spheres_μB": {"V": 0.79}}, "structure": {"cell": {"a": 5.639, "b": 5.61, "c": 9.804, "beta": 125.07}, "sites": [["Sr", "4e", 0.2483, 0.0119, 0.7497], ["Zr", "2a", 0, 0, 0], ["V", "2d", 0.5, 0, 0.5], ["O", "4e", 0.211, 0.2221, 0.4759], ["O", "4e", 0.2631, 0.7429, 0.4775], ["O", "4e", 0.3015, 0.0043, 0.2564]], "relaxed_in": "r²SCAN+U (U = 1 eV on V)", "starting_structure": "a calculated one from the Alexandria database"}, "ground_state": {"method": "r²SCAN+U", "program": "dft", "energy_above_hull_meV_per_atom": 21, "band_gap_eV": 0.77, "magnetic_order": "ferromagnetic"}, "notes_on_the_results": {"notes": ["Both edges belong to the majority spin."]}, "run_times": {"this_property": ["HSE06 single point with band energies (20 atoms, 36 k-points, bands at 7 k-points, spin-polarised): 62 s on 16 vCPUs (AMD EPYC)."]}}